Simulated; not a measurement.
{"material": "amorphous Ti₄₉Ge₃₉Si₁₂ oxide", "family": "optical oxide films and glasses", "design": {"base": "Ti", "second": "Ge", "second_percent": 39, "third": "Si", "third_percent": 12, "fourth": null, "fourth_percent": 0}, "nominal_atomic_percent": {"Ge": 13.0, "O": 66.67, "Si": 4.0, "Ti": 16.33}, "method": "One cell of this glass, which learned potentials quenched from the melt and DFT then relaxed. One cell's values scatter about the glass's. Springs kept the hot anions from pairing. So fast a quench leaves more disorder than a real glass has, and the composition may really crystallise or unmix. VASP then calculated the cells in r²SCAN+rVV10 at one k-point, without spin. A cell counts as relaxed if no force is over 0.15 eV/Å. A learned potential proposes how the ions follow a strain or a field, and directions in which it slides are pinned. That can leave one cell's modulus a fifth too high. The moduli are Voigt's averages, an upper bound. Neighbours are counted within 1.32 times the cation's usual distance to its three nearest anions, and their means are over the cations. The mean bond length averages each kind of bond's median. The formation energy is from the elements' crystals and molecules, whose runs had their own cutoff and k-meshes, with no correction. The electrons' responses are plain r²SCAN's. The spectrum is of independent electrons on a finer mesh, with the empty bands raised by HSE06's shift. Tauc's line is fitted where α is 30,000 to 200,000 per cm, and no gap is given where it ends well below the cells' lowest transitions. The index is at 633 nm, from ε∞ in a finite field, with that spectrum's dispersion.", "check_against_measurements": {"summary": "Against measurements on dense films and bulk glasses of oxides and oxynitrides, this method's mean error, and its root-mean-square error in a change, were: density 1% low and 5% (45 cases); Young's modulus 18% low and 21% (29 cases); index 1% high and 3% (34 cases); dielectric constant κ 3% low and 37% (76 cases); Tauc gap 13% low and 23% (31 cases, and 1 with no value). Over amorphous materials of all sorts, they were 1% high and 2% for 50 bond lengths, and 1% high and 13% for 53 coordination numbers. No formation energy or thermal conductivity was compared.", "properties": {"density": {"bar": "met", "least_change_taken_as_resolved": "12%"}, "Young's modulus": {"bar": "missed, with an error in a change of 21% (23% among films), against a bar of 11% and 64% for predicting no change", "least_change_taken_as_resolved": "26%"}, "refractive index": {"bar": "missed, with an error in a change of 4.1% among films, against a bar of 3.5% and 19% for predicting no change", "least_change_taken_as_resolved": "7%"}, "dielectric constant κ": {"bar": "missed, with an error in a change of 37% (45% among films), against a bar of 15% and 90% for predicting no change", "least_change_taken_as_resolved": "57%"}, "Tauc gap": {"bar": "missed, with an error in a change of 23%, against a bar of 9% and 39% for predicting no change", "least_change_taken_as_resolved": "26%"}, "mean bond length": {"bar": "missed, with an error in a change of 2.7% among films, against a bar of 2% and 22% for predicting no change", "least_change_taken_as_resolved": "4%"}, "mean coordination number": {"bar": "missed, with an error in a change of 13% (15% among films), against a bar of 10% and 69% for predicting no change", "least_change_taken_as_resolved": "17%"}}}, "atoms_in_the_cell": {"Ge": 13, "O": 66, "Si": 4, "Ti": 16}, "density_g_per_cm3": 3.561, "youngs_modulus_gpa": 59.119, "mean_coordination": 4.545, "mean_bond_length_angstrom": 1.804, "formation_energy_ev_per_atom": -2.585, "static_dielectric_constant": 10.136, "refractive_index": 1.914, "tauc_gap_ev": 4.477, "bulk_modulus_gpa": 44.325, "shear_modulus_gpa": 23.135, "electronic_dielectric_constant": 3.522, "hse06_gap_between_levels_at_gamma_ev": 4.621, "failures": [], "structure_from_the_learned_potential": {"cubic_cell_side_angstrom": 11.141, "positions_angstrom": {"Ge": [[7.338, 4.823, 7.573], [9.938, 8.948, 8.158], [7.361, 8.696, 9.507], [0.494, 3.953, 10.736], [9.112, 0.164, 6.061], [6.292, 7.998, 1.113], [1.323, 5.07, 8.03], [7.827, 7.041, 3.552], [9.887, 1.429, 3.178], [2.3, 2.189, 1.354], [8.486, 3.954, 10.449], [6.084, 10.9, 0.05], [10.207, 8.153, 5.447]], "O": [[5.402, 3.789, 2.253], [5.153, 5.0, 4.762], [6.435, 7.584, 4.442], [10.0, 4.448, 0.003], [9.235, 2.904, 2.416], [10.039, 9.951, 5.179], [8.845, 10.227, 7.608], [0.564, 2.316, 3.335], [4.118, 7.176, 6.461], [4.974, 0.307, 9.99], [5.018, 6.868, 1.374], [1.043, 8.772, 2.434], [2.807, 4.193, 3.443], [5.66, 4.3, 7.535], [10.533, 4.063, 4.89], [7.492, 10.348, 10.242], [10.81, 11.106, 2.771], [7.937, 5.051, 9.204], [0.444, 9.362, 7.989], [1.214, 0.909, 0.9], [0.577, 5.838, 2.915], [9.61, 1.384, 7.36], [8.36, 3.78, 6.652], [1.94, 0.299, 7.204], [2.913, 7.223, 3.936], [1.662, 5.359, 5.398], [3.803, 2.204, 0.475], [1.131, 5.256, 9.783], [0.618, 2.438, 9.849], [4.725, 2.248, 5.176], [9.429, 7.369, 4.138], [7.74, 7.922, 2.057], [6.92, 2.29, 3.503], [10.095, 0.018, 9.913], [9.718, 7.627, 6.997], [4.036, 8.297, 10.204], [6.896, 1.052, 8.337], [2.828, 4.125, 7.976], [3.026, 1.728, 2.913], [1.459, 3.714, 1.053], [4.443, 11.039, 6.038], [8.447, 0.357, 2.74], [7.424, 0.275, 5.688], [1.78, 11.056, 4.319], [11.124, 4.049, 7.515], [9.799, 1.497, 4.983], [1.851, 10.756, 9.684], [7.091, 6.319, 6.724], [5.632, 9.628, 1.116], [6.468, 1.143, 1.091], [1.568, 6.697, 7.487], [2.4, 6.742, 0.818], [9.064, 8.261, 9.478], [6.119, 8.671, 8.279], [6.806, 7.523, 10.654], [4.271, 4.704, 10.852], [3.058, 9.163, 7.844], [8.682, 2.333, 9.868], [5.661, 2.902, 9.774], [7.796, 5.309, 3.307], [4.255, 1.854, 7.997], [4.296, 6.207, 8.999], [7.294, 3.954, 0.617], [5.819, 11.133, 3.427], [2.126, 2.259, 5.418], [0.786, 8.232, 5.127]], "Si": [[5.487, 1.476, 8.962], [1.851, 10.162, 8.185], [6.946, 0.87, 2.666], [1.823, 1.512, 4.026]], "Ti": [[10.031, 3.185, 6.343], [5.184, 3.344, 0.462], [5.764, 0.678, 5.108], [4.413, 3.615, 3.863], [2.261, 7.0, 5.722], [5.612, 6.482, 5.642], [3.33, 1.271, 6.519], [0.583, 0.694, 10.36], [1.824, 7.129, 2.51], [3.912, 6.654, 11.041], [4.393, 4.357, 8.821], [8.686, 0.805, 8.936], [7.601, 3.734, 2.509], [0.958, 4.44, 3.95], [4.361, 8.046, 8.44], [0.526, 9.907, 3.722]]}}, "structure_relaxed_by_dft": {"cubic_cell_side_angstrom": 11.031, "positions_angstrom": {"Ge": [[7.261, 4.746, 7.559], [9.907, 9.11, 8.311], [7.245, 8.588, 9.316], [0.703, 3.746, 10.368], [8.954, 0.132, 6.017], [6.258, 7.757, 1.064], [1.355, 4.93, 7.429], [7.93, 6.924, 3.52], [9.748, 1.334, 3.141], [2.39, 2.075, 1.312], [8.539, 3.794, 10.398], [6.042, 10.741, 0.168], [10.152, 8.135, 5.568]], "O": [[5.458, 3.878, 2.28], [5.124, 5.164, 4.748], [6.569, 7.637, 4.359], [10.149, 4.369, 10.792], [9.081, 2.739, 2.304], [9.877, 9.864, 5.095], [8.597, 10.075, 7.518], [0.503, 2.245, 3.207], [4.09, 7.309, 6.282], [4.907, 0.211, 9.978], [4.878, 6.732, 1.287], [1.008, 8.579, 2.36], [2.756, 4.277, 3.386], [5.619, 4.174, 7.734], [10.314, 3.974, 4.787], [7.403, 10.241, 10.13], [10.62, 10.915, 2.573], [8.03, 4.863, 9.11], [0.4, 9.559, 7.549], [1.395, 0.709, 0.889], [0.465, 5.662, 2.844], [9.437, 1.349, 7.339], [8.125, 3.68, 6.496], [1.933, 0.689, 7.258], [2.81, 7.005, 3.856], [1.464, 5.31, 5.478], [3.944, 2.173, 0.535], [1.662, 4.744, 9.294], [0.6, 2.111, 9.684], [4.57, 2.565, 5.258], [9.487, 7.334, 4.166], [7.78, 7.498, 1.877], [6.802, 2.276, 3.62], [10.04, 10.627, 9.594], [9.737, 7.649, 7.136], [3.858, 8.25, 10.033], [6.749, 1.068, 8.242], [2.876, 3.942, 7.232], [3.011, 1.75, 2.949], [1.572, 3.569, 0.866], [4.353, 0.414, 6.375], [8.262, 0.228, 2.974], [7.271, 0.387, 5.687], [1.648, 10.934, 4.265], [10.909, 3.959, 7.409], [9.716, 1.444, 4.952], [1.814, 10.49, 9.539], [6.973, 6.279, 6.784], [5.723, 9.43, 1.251], [6.416, 1.053, 1.253], [1.646, 6.683, 7.392], [2.278, 6.538, 0.685], [8.933, 8.144, 9.432], [5.966, 8.647, 8.111], [6.567, 7.405, 10.409], [4.287, 4.631, 10.568], [2.998, 9.246, 7.515], [8.717, 2.084, 9.988], [6.045, 2.659, 10.029], [7.845, 5.174, 3.511], [4.116, 2.17, 8.399], [4.06, 6.193, 8.72], [7.379, 4.041, 0.693], [5.553, 0.089, 3.636], [1.913, 2.383, 5.316], [0.824, 8.24, 5.079]], "Si": [[5.426, 1.488, 9.08], [1.822, 10.257, 7.929], [6.783, 0.805, 2.846], [1.75, 1.494, 3.985]], "Ti": [[9.808, 3.084, 6.247], [5.252, 3.393, 0.468], [5.63, 0.957, 5.245], [4.375, 3.784, 3.833], [2.258, 7.091, 5.648], [5.646, 6.638, 5.571], [3.209, 1.862, 6.673], [0.566, 0.443, 10.324], [1.729, 6.907, 2.409], [3.796, 6.566, 10.803], [4.088, 4.347, 8.611], [8.473, 0.705, 8.863], [7.536, 3.689, 2.576], [0.881, 4.332, 3.963], [4.202, 8.076, 8.262], [0.444, 9.756, 3.593]]}}, "run_times": ["melt and quench on the learned potential PET-MAD-S 1.6 (with VASP's single points, to correct its pressure), 6 runs (99 to 102 atoms): 8,322 to 13,770 s each on 4 vCPUs (AMD EPYC).", "r²SCAN+rVV10 relaxation in VASP, 6 runs (99 to 102 atoms): 667 to 2,366 s each on 16 vCPUs (AMD EPYC, Intel Xeon).", "r²SCAN response to a field in VASP, 4 runs (99 to 102 atoms): 1,846 to 2,530 s each on 16 vCPUs (AMD EPYC, Intel Xeon).", "r²SCAN response to a field in VASP (again, by damped steps, as the Born charges had missed their sum rule), 3 runs (99 to 102 atoms): 2,871 to 5,921 s each on 16 vCPUs (AMD EPYC).", "r²SCAN+rVV10 force constants in VASP, 4 runs (99 to 102 atoms): 1,340 to 2,134 s each on 16 vCPUs (AMD EPYC, Intel Xeon).", "r²SCAN+rVV10 elastic constants in VASP, 5 runs (99 to 102 atoms): 2,053 to 5,278 s each on 16 vCPUs (AMD EPYC, Intel Xeon).", "HSE06 levels in VASP, 4 runs (99 to 102 atoms): 253 to 576 s each on 16 vCPUs (AMD EPYC, Intel Xeon).", "r²SCAN optical spectrum in VASP, 4 runs (99 to 102 atoms): 626 to 2,285 s each on 16 vCPUs (AMD EPYC, Intel Xeon).", "r²SCAN+rVV10 elastic constants in VASP, with no result: 3,981 s on 16 vCPUs (AMD EPYC)."]}